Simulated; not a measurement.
{"property": "binding of a point defect to a dislocation", "host": "GaN", "host_structure": "wurtzite", "dislocation": "threading edge (a-type) dislocation", "burgers_vector": "1/3⟨11-20⟩, 3.18 Å long", "line": "[0001]", "glide_plane": "{1-100}", "form": "5/7 ring (rings as seen along the line)", "defect": "Na in place of Ga", "series": ["Substitutes for Ga, and its vacancy, at the threading edge (a-type) dislocation (5/7 ring) in GaN, by defect", "Na in place of Ga at the dislocations of GaN, by dislocation"], "definition": "The defect's energy in the perfect crystal less that at its best place found at the core, each over the same cell without it, so that a positive value means attraction. The defect is defined by the atoms added and removed, and may take any shape. The main value has the Fermi level 51% of the way up each method's own gap, which is about as near to the middle as the clean cores stay neutral in HSE06, and on each side the charge that HSE06 makes stable there, among those found. The cores' own bands keep their filling.", "cell": "A periodic cell of 680 atoms, 10.4 Å long along the line, has two straight dislocations of opposite sign. Each lies 17 Å from the nearest other, and the cell was strained to cancel its mean stress, except along the line. One dislocation takes the defect.", "method": "Plane-wave PAW DFT in our DFT code, at 0 K, with no vibrations or spin–orbit coupling. Every run has a cutoff of 330 eV (the middle of its fade, and below the program's default for many elements) and Gaussian smearing of 0.01 eV. r²SCAN relaxed the structures, at its own lattice. The values in HSE06 and a dielectric-dependent r²SCAN hybrid (18.4% exact exchange, which is 1/ε∞ in r²SCAN) are single points on those. Each supercell's energy follows our DFT code's search for lower electronic states, magnetic ones included. The reference is a perfect supercell of 672 atoms with the same length along the line. Forces are under 0.02 eV/Å, at the k-point (¼, ¼, ¼). Charged cells have Kumagai and Oba's correction, with r²SCAN's static permittivity (a mean of 9.9), and the two cells are aligned by the potential at the atoms farthest from the cores. A charge counts only where our own test finds its carriers bound to the defect, and not spread through the cell or along a core. A carrier that only a hybrid's own relaxation would trap is missed.", "search": "At the core the learned potential PET-MAD made 62 relaxations, from unlike sites and from random leaps. At each charge of the main search another learned potential relaxed 42 starts. DFT relaxed 15 structures: the lowest of those and some sites picked for their strain or bonding, and at other charges its own lowest and some with a bond opened. The perfect crystal was searched likewise, with 7 in DFT.", "known_errors": "This kind of calculation missed its small check against measurements. In Si, r²SCAN binds neutral O 44% and neutral B 90% more strongly than measured, and neutral Au 53% more weakly, though measurements average over sites. A weaker check of sites, mostly against images of nitride alloys, passed with 9 of 10: in eight cases in GaN, AlN and diamond (four from one experiment) r²SCAN puts the solute on the observed side of the core, as its size alone would, and in GaN it picks the dislocation that gathers more Al, but not the one that gathers more Mg. Binding energies in other hosts, and the charge levels, are unchecked. In 15 repeats, a cell with 1.8 times the atoms changed r²SCAN's binding by 0.025 eV (3%) on average, and by up to 0.08 eV (20%) for a charged dopant in GaAs. In 5, a longer line changed it by 0.016 eV (1%) on average. In 29 random cases, two searches from different seeds, one twice as wide and neither with exchanges of atoms, gave main values within 0.05 eV in 25. For a vacancy and an interstitial in SiC they differed by 0.6 and 0.7 eV (19 and 66%). In 6 cases the energy at some charge differed by over 0.1 eV, so the other charges and the levels are less sure. On 67 bindings in 14 semiconductors, r²SCAN in VASP differed by 0.024 eV (2%) on average, and at most by 0.18 eV (43%), for Cu in InP. That leaves out five in which VASP ended in another spin state, and those in which it gave no value. In 58 tests of r²SCAN, PBEsol and RPBE on small cells, these settings gave forces within 0.5% of those at 600 eV with the default cores.", "charge": {"at_the_core": 1, "in_the_perfect_crystal": -2}, "binding_energy_eV": {"r²SCAN": 2.17, "HSE06": 2.6, "dielectric-dependent r²SCAN hybrid": 2.43}, "agreement": "All find attraction. They span 0.43 eV, or 18% of their mean size.", "second_code": {"about": "r²SCAN single points on the same structures and k-points, in VASP at 520 eV with its own PAW files and from the same starting moments, with the charge −2 on both sides.", "binding_eV": {"VASP": 1.78, "our DFT code": 1.8}}, "by_charge": {"+2": {"r²SCAN at the core": "4 N + 2 Ga at 2.14–2.66 Å, 0.0 μB, but not stable while the clean core is neutral, so the core itself may hold these carriers", "r²SCAN in the perfect crystal": "leaves holes in a band"}, "+1": {"r²SCAN at the core": "4 N + 1 Ga at 2.11–2.59 Å, 1.0 μB", "r²SCAN in the perfect crystal": "4 N at 2.22–2.25 Å, 3.0 μB", "binding_eV": {"r²SCAN": 4.36, "HSE06": 4.97}}, "0": {"r²SCAN at the core": "3 N + 1 Ga at 2.11–2.48 Å, 0.0 μB", "r²SCAN in the perfect crystal": "4 N at 2.20–2.22 Å, 2.0 μB", "binding_eV": {"r²SCAN": 3.23, "HSE06": 3.74}}, "−1": {"r²SCAN at the core": "not calculated", "r²SCAN in the perfect crystal": "4 N at 2.21 Å, 1.0 μB"}, "−2": {"r²SCAN at the core": "4 N at 2.33–2.36 Å, 0.0 μB", "r²SCAN in the perfect crystal": "4 N at 2.20–2.21 Å, 0.0 μB", "binding_eV": {"r²SCAN": 1.8, "HSE06": 1.82}}}, "charge_levels": {"about": "Transitions between the charges that count, in eV above the perfect crystal's valence edge, so with no shallow, hydrogen-like ones. HSE06 has only the charges that r²SCAN makes stable in or near its gap, at the core or in the crystal. The core's are given only within the window in which the clean core stays neutral, as judged by the clean array's bands and by opening a bond to trap two carriers, with like trials of one.", "r²SCAN": {"crystal's_gap": 2.37, "in_the_perfect_crystal": {"+1/0": 0.12, "0/−1": 0.51, "−1/−2": 0.82}, "window": [1.14, 1.99], "at_the_core": {"+1/0": 1.25, "0/−2": 1.38}, "binding_eV_with_the_Fermi_level_at_the_window's_ends": [2.38, 1.8]}, "HSE06": {"crystal's_gap": 3.21, "in_the_perfect_crystal": {"+1/0": 0.51, "0/−1": 0.97, "−1/−2": 1.07}, "window": [1.6, 2.8], "at_the_core": {"+1/0": 1.73, "0/−2": 1.98}, "binding_eV_with_the_Fermi_level_at_the_window's_ends": [2.72, 1.82]}}, "by_place": {"about": "r²SCAN's binding at each unlike place that it relaxed, with the charge 0 there and in the perfect crystal. It leaves out 1 where the defect didn't hold that charge or the other dislocation changed, which may be lower.", "columns": ["x from the core's middle (Å)", "y", "the clean site's volume (% over the crystal's)", "nearest atoms", "binding (eV)"], "rows": [[-0.9, 0.0, 12.8, "3 N + 1 Ga at 2.11–2.48 Å, with 0 μB, for 2 in the crystal", 3.23], [1.0, 0.1, 13.2, "3 N + 1 Ga at 2.11–2.48 Å, with 0 μB, for 2 in the crystal", 3.22], [0.1, 3.6, 14.3, "4 N at 2.32–2.35 Å, with 0 μB, for 2 in the crystal", 3.08], [0.1, 3.6, 14.3, "4 N at 2.35 Å", 2.88], [1.0, 0.1, 13.2, "4 N + 2 Ga at 2.24–2.80 Å, with 0 μB, for 2 in the crystal", 2.79], [0.1, -4.8, -6.9, "4 N at 2.13–2.14 Å, with 0 μB, for 2 in the crystal", 0.25]]}, "structures_in_r²SCAN": {"about": "Of the main states. Atoms are given in Å from the guest, with z along the line, and at the core y normal to {1-100}. The crystal's nearest neighbours are 1.95 Å apart. A Löwdin charge depends on its basis, and suits only a comparison of the two places.", "clean_core": {"period_ang": 5.18, "in_5.18_ang_of_line": {"rings_of_3_4_5_or_7_atoms": {"4": 1, "5": 2, "7": 2}, "atoms_without_their_four_usual_neighbours": {"Ga bonded to 1 Ga and 3 N": 2, "N bonded to 3 Ga and 1 N": 2}}, "shortest_and_longest_bonds_ang": {"Ga–N": [1.87, 2.1], "Ga–Ga": [2.23, 2.23], "N–N": [1.57, 1.57]}, "least_and_greatest_bond_angle_deg": [81, 135]}, "at_the_core": {"ang_from_the_core's_middle": 1.3, "side": "level with its middle", "clean_site's_Voronoi_volume_percent_over_the_crystal's": 13.2, "clean_site's_neighbours": {"Ga": 1, "N": 3}, "electron's_potential_energy_at_the_clean_site_over_the_far_atoms'_eV": 0.51, "nearest_atoms": "4 N + 1 Ga at 2.11–2.59 Å", "ang_off_its_site": 0.54, "host_atoms_that_moved_over_0.3_bonds": 1, "Lowdin_charge_e": 0.82, "moment_added_to_the_cell_muB": 1.0, "guest's_Hirshfeld_moment_muB": 0.01, "charge_correction_eV": 0.06, "atoms": ["Na 0.00 0.00 0.00", "N 1.14 1.39 -1.11", "N 0.10 -1.83 -1.11", "N -0.67 0.02 2.14", "N -2.05 0.00 1.56", "Ga -2.57 -0.14 -0.33", "Ga 0.90 1.31 2.24", "Ga 2.70 0.48 -0.45", "Ga 0.08 -1.81 2.27", "N 2.58 0.44 1.54", "Ga 1.65 -2.58 -0.42", "Ga 0.62 3.07 -0.41", "Ga -1.25 -2.87 -0.40", "Ga 0.89 1.26 -2.95", "N 1.64 -2.58 1.53", "N -2.73 -1.82 -1.07", "Ga 0.10 -1.79 -2.96", "N 3.01 -1.37 -1.04", "N -1.29 -2.87 1.52"]}, "in_the_perfect_crystal": {"nearest_atoms": "4 N at 2.20–2.21 Å", "ang_off_its_site": 0.06, "host_atoms_that_moved_over_0.3_bonds": 0, "Lowdin_charge_e": 0.8, "moment_added_to_the_cell_muB": 0.0, "charge_correction_eV": 0.22, "atoms": ["Na 0.00 0.00 0.00", "N 1.81 -1.05 -0.68", "N 0.00 2.09 -0.68", "N -1.81 -1.05 -0.68", "N 0.00 0.00 2.21", "Ga 1.61 -0.93 -2.54", "Ga -1.61 -0.93 -2.54", "Ga 0.00 1.86 -2.54", "N 0.00 0.00 -3.18", "Ga 1.61 -2.75 0.04", "Ga -1.61 -2.75 0.04", "Ga 3.19 -0.02 0.04", "Ga -3.19 -0.02 0.04", "Ga 1.58 2.77 0.04", "Ga -1.58 2.77 0.04", "Ga 1.57 -0.91 2.65", "Ga -1.57 -0.91 2.65", "Ga 0.00 1.82 2.64"]}}, "run_times": ["r²SCAN relaxation of the host alone in the dipole's cell, with a search for lower electronic states, in our DFT code (680 atoms): 716 s on 32 vCPUs (AMD EPYC).", "a search of a defect's sites and shapes, with the learned potential PET-MAD, 2 runs (672 to 680 atoms): 238 to 315 s each on 16 vCPUs (AMD EPYC, Intel Xeon).", "r²SCAN relaxation of the defect in the dipole's cell, with a search for lower electronic states, in our DFT code, 15 runs (680 atoms): 40 to 1,136 s each on one H100.", "relaxations with a learned potential, and not DFT, 9 runs (672 to 680 atoms): 6 to 13 s each on one shared H100.", "r²SCAN relaxation of the host after the guest has left, in the dipole's cell, with a search for lower electronic states, in our DFT code, 2 runs (680 atoms): 44 to 56 s each on one H100.", "HSE06 single point of the defect in the dipole's cell, with a search for lower electronic states, in our DFT code, 4 runs (680 atoms): 87 to 91 s each on one H100.", "HSE06 single point of the host alone in the dipole's cell, with a search for lower electronic states, in our DFT code (680 atoms): 82 s on one H200.", "r²SCAN relaxation of carriers that the clean core traps, in the dipole's cell, with a search for lower electronic states, in our DFT code, 8 runs (680 atoms): 849 to 7,930 s each on 32 vCPUs (AMD EPYC, Intel Xeon).", "HSE06 single point of carriers that the clean core traps, in the dipole's cell, with a search for lower electronic states, in our DFT code (680 atoms): 81 s on one H200.", "HSE06 single point of carriers that the clean core traps, in the dipole's cell, with a search for lower electronic states, in our DFT code, which lacked memory, which ended unfinished, 2 runs: 1,115 to 1,373 s each on 60 vCPUs (Intel Xeon).", "HSE06 single point of carriers that the clean core traps, in the dipole's cell, with a search for lower electronic states, in our DFT code (680 atoms): 106 s on one H100.", "HSE06 single point of carriers that the clean core traps, in the dipole's cell, with a search for lower electronic states, in our DFT code (680 atoms): 3,462 s on 32 vCPUs (Intel Xeon).", "dielectric-dependent r²SCAN hybrid single point of the defect in the dipole's cell, with a search for lower electronic states, in our DFT code (680 atoms): 116 s on one H100.", "dielectric-dependent r²SCAN hybrid single point of the host alone in the dipole's cell, with a search for lower electronic states, in our DFT code (680 atoms): 101 s on one H200.", "r²SCAN relaxation of the host alone in the perfect supercell, with a search for lower electronic states, in our DFT code (672 atoms): 531 s on 32 vCPUs (AMD EPYC).", "r²SCAN relaxation of the defect in the perfect supercell, with a search for lower electronic states, in our DFT code, 7 runs (672 atoms): 42 to 324 s each on one H100.", "HSE06 single point of the defect in the perfect supercell, with a search for lower electronic states, in our DFT code, 4 runs (672 atoms): 85 to 229 s each on one H100.", "HSE06 single point of the host alone in the perfect supercell, with a search for lower electronic states, in our DFT code (672 atoms): 81 s on one H100.", "dielectric-dependent r²SCAN hybrid single point of the defect in the perfect supercell, with a search for lower electronic states, in our DFT code (672 atoms): 106 s on one H100.", "dielectric-dependent r²SCAN hybrid single point of the host alone in the perfect supercell, with a search for lower electronic states, in our DFT code (672 atoms): 99 s on one H200."]}